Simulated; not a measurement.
{"formula": "TlNO3", "space_group": "P3_1", "property": "refractive index and optical absorption", "method": {"name": "r²SCAN by independent particles, moved to HSE06's gap, without excitons, local fields, phonons or spin–orbit coupling", "program": "dft", "known_error": "In our tests on 54 crystals with direct gaps over 1.2 eV, it missed the refractive index measured below the gap by 3% on average, while Abbe numbers were about a quarter too high, and absorption near the edge was often only half the measured."}, "notes": ["If p, d or f levels of Tl form a band edge, spin–orbit coupling mixes them, which can brighten a weak or forbidden transition, though not one that parity forbids.", "The nitrate ion also absorbs light near 4.1 eV, by an excitation within the ion, which a band gap leaves out (in water at 303 nm: Holliman et al., 2017, Sci. Rep. 7, 11105).", "The onsets share the error of HSE06's gap. In our tests on 56 compounds of Tl, Pb or Bi, HSE06 without spin–orbit coupling missed the measured gap by 0.5 eV on average, and was usually too wide.", "The remaining notes are on the crystal's structure and ground state.", "The gap in r²SCAN is typically 20 to 30% too narrow, by our tests.", "With spin–orbit coupling a gap in r²SCAN is usually too narrow, so it needn't be nearer the real one than the gap without."], "caution": "Some of these results are doubtful; see the notes after them.", "values": {"refractive_index_at_long_wavelengths": 1.89, "electronic_permittivity": 3.57, "refractive_index_at_589_nm": 1.94, "refractive_index_at_589_nm_by_polarisation": {"across c": 1.93, "along c": 1.95}, "birefringence_at_long_wavelengths": 0.013, "birefringence_at_589_nm": 0.014, "abbe_number": 26, "onset_of_direct_absorption_at_1_per_μm_eV": 4.73, "onset_above_band_gap_eV": 0.05, "onset_of_direct_absorption_at_10_per_μm_eV": 4.83, "direct_absorption_at_589_nm_per_μm": 0, "efficiency_of_an_ideal_solar_cell_0.5_μm_thick_by_direct_absorption_percent": 0.0}, "measured": ["Measured on TlNO3 (orthorhombic, Pnma): refractive index 1.817 (at 589 nm)."], "structure": {"cell": {"a": 10.357, "c": 7.295}, "sites": [["Tl", "3a", 0.0878, 0.217, 0], ["Tl", "3a", 0.1127, 0.553, 0.3621], ["Tl", "3a", 0.4496, 0.2395, 0.387], ["N", "3a", 0.0959, 0.8902, 0.1439], ["N", "3a", 0.1289, 0.5952, 0.8288], ["N", "3a", 0.4591, 0.2202, 0.9119], ["O", "3a", 0.0215, 0.2504, 0.4391], ["O", "3a", 0.0593, 0.8059, 0.2802], ["O", "3a", 0.0695, 0.461, 0.7879], ["O", "3a", 0.0923, 0.639, 0.9692], ["O", "3a", 0.1147, 0.109, 0.376], ["O", "3a", 0.2297, 0.6915, 0.7261], ["O", "3a", 0.4019, 0.299, 0.9421], ["O", "3a", 0.4256, 0.1378, 0.7739], ["O", "3a", 0.5543, 0.2226, 0.0228]], "relaxed_in": "r²SCAN", "starting_structure": "a calculated one from the Materials Project"}, "ground_state": {"method": "r²SCAN", "program": "dft", "energy_above_hull_meV_per_atom": 0, "magnetic_order": "none"}, "notes_on_the_results": {"notes": ["Every transition is moved up by 1.17 eV, which makes the least direct gap 4.72 eV, as in HSE06. The band gap in HSE06 is 4.68 eV, and without phonons nothing is absorbed between the two.", "The transition across r²SCAN's least direct gap, at M, is weak: its Kane energy 2|p|²/m is 0.09 eV, as a mean over polarisations (0.10 across c and 0.07 along c). That is summed over the 3 transitions within about 0.03 eV of the lowest. The first transition at that point whose mean Kane energy is 1 eV or more lies 0.46 eV higher.", "Up to 12 eV, the mean ε₂, smoothed by 0.1 eV, has peaks of 4.2 at 5.8 eV, 5.1 at 6.7 eV and 3.9 at 8.8 eV.", "Spin–orbit coupling, which is left out, narrows the least direct gap by 0.15 eV, and may move the onsets by as much.", "The remaining notes are on the crystal's structure and ground state.", "The ground state's band edges weren't searched for again with spin–orbit coupling, so its gap with that may be too wide."]}, "run_times": {"this_property": ["HSE06 single point with band energies (45 atoms, 9 k-points, bands at 3 k-points): 55 s on 16 vCPUs (AMD EPYC).", "r²SCAN single point with independent-particle optics (45 atoms, 36 k-points, 303 bands, k·p interpolation between the k-points): 44 s on 16 vCPUs (AMD EPYC).", "r²SCAN single point with independent-particle optics (45 atoms, 36 k-points, 1 k-point for the optics, 80 empty bands): 30 s on 16 vCPUs (AMD EPYC).", "Together these used 34 vCPU-minutes."]}}